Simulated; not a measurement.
{"formula": "K6SrI8", "space_group": "Fm-3m", "property": "refractive index and optical absorption", "method": {"name": "r²SCAN+rVV10 by independent particles, moved to HSE06's gap, without excitons, local fields, phonons or spin–orbit coupling", "program": "dft", "known_error": "In our tests on 54 crystals with direct gaps over 1.2 eV, it missed the refractive index measured below the gap by 3% on average, while Abbe numbers were about a quarter too high, and absorption near the edge was often only half the measured."}, "notes": ["The onsets rest on HSE06's gap, which is too narrow in such halides, and leave out excitons, which lower a real edge and so take back part of that error. In our tests on five, that gap lay from 1.5 eV under the measured edge of absorption to 0.3 above it.", "The remaining notes are on the crystal's structure and ground state.", "The gap of a halide in r²SCAN+rVV10 is typically 25 to 35% too narrow, by our tests.", "With spin–orbit coupling a gap in r²SCAN+rVV10 is usually too narrow, so it needn't be nearer the real one than the gap without."], "caution": "Some of these results are doubtful; see the notes after them.", "values": {"refractive_index_at_long_wavelengths": 1.73, "electronic_permittivity": 2.98, "refractive_index_at_589_nm": 1.77, "abbe_number": 27, "onset_of_direct_absorption_at_1_per_μm_eV": 5.14, "onset_above_band_gap_eV": 0.01, "onset_of_direct_absorption_at_10_per_μm_eV": 5.8, "direct_absorption_at_589_nm_per_μm": 0, "efficiency_of_an_ideal_solar_cell_0.5_μm_thick_by_direct_absorption_percent": 0.0}, "structure": {"cell": {"a": 13.969}, "sites": [["K", "24d", 0, 0.25, 0.25], ["Sr", "4a", 0, 0, 0], ["I", "8c", 0.25, 0.25, 0.25], ["I", "24e", 0.2358, 0, 0]], "relaxed_in": "r²SCAN+rVV10", "starting_structure": "a calculated one from the Alexandria database"}, "ground_state": {"method": "r²SCAN+rVV10", "program": "dft", "energy_above_hull_meV_per_atom": 9, "magnetic_order": "none"}, "notes_on_the_results": {"notes": ["Every transition is moved up by 0.45 eV, which makes the least direct gap 5.13 eV, as in HSE06. That is also its band gap.", "The transition across r²SCAN+rVV10's least direct gap, at Γ, is allowed: its Kane energy 2|p|²/m is 8.79 eV, as a mean over polarisations. That is summed over the 3 transitions within about 0.03 eV of the lowest.", "Up to 12 eV, the mean ε₂, smoothed by 0.1 eV, has peaks of 5.5 at 7.2 eV and 5.5 at 8.9 eV.", "Spin–orbit coupling, which is left out, narrows the least direct gap by 0.35 eV, and may move the onsets by as much."]}, "run_times": {"this_property": ["HSE06 single point with band energies (15 atoms, 2×2×2 k-mesh, bands at 1 k-point): 29 s on 16 vCPUs (Intel Xeon).", "r²SCAN+rVV10 single point with independent-particle optics (15 atoms, 3×3×3 k-mesh, 217 bands, k·p interpolation between the k-points): 1.8 min on 4 vCPUs (Intel Xeon).", "r²SCAN+rVV10 single point with independent-particle optics (15 atoms, 3×3×3 k-mesh, 1 k-point for the optics, 63 empty bands): 77 s on 4 vCPUs (Intel Xeon).", "Together these used 20 vCPU-minutes."]}}